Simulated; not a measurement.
{"material": "amorphous Sb₃₀Ge₂₆Se₄₄", "family": "selector and phase-change alloys", "design": {"base": "Se", "second": "Sb", "second_percent": 30, "third": "Ge", "third_percent": 26, "fourth": null, "fourth_percent": 0}, "nominal_atomic_percent": {"Ge": 26.0, "Sb": 30.0, "Se": 44.0}, "method": "One cell of this glass, which learned potentials quenched from the melt and DFT then relaxed. One cell's values scatter about the glass's. The melts were cooled under a load, which was chosen to bring six trial glasses near their measured densities. So fast a quench leaves more disorder than a real glass has, and the composition may really crystallise or unmix. The cells were relaxed in r²SCAN+rVV10 at one k-point, without spin, first by VASP and then more tightly by our DFT code, which moved this cell's atoms by up to 0.12 Å. The density, the neighbours, the spectrum and HSE06's levels are our DFT code's, of the cells as it left them. The moduli, the formation energy and any dielectric constant are VASP's, of the cells as VASP had left them. A cell counts as relaxed if no force is over 0.15 eV/Å. A learned potential proposes how the ions follow a strain or a field, and directions in which it slides are pinned. That can leave one cell's modulus a fifth too high. The moduli are Voigt's averages, an upper bound. Neighbours are counted within 0.4 Å of the sum of their covalent radii but not across four-membered rings, and their means are over the atoms. The mean bond length averages each kind of bond's median. The formation energy is from the elements' crystals and molecules, whose runs had their own cutoff and k-meshes, with no correction. The electrons' responses are plain r²SCAN's. The spectrum is our DFT code's, of independent electrons on a 2×2×2 mesh, with the empty bands raised by HSE06's shift. Tauc's line is fitted where α is 100,000 to 400,000 per cm. The index is at 1550 nm, from that spectrum alone. The index leaves out the defects' absorption, below the Tauc gap or under 0.25 eV in r²SCAN. A nearly gapless cell's index can be a fifth from the others'. In plain r²SCAN this cell's gap is 0.41 eV at Γ, but 0.25 eV on the spectrum's mesh, so a gap at Γ overstates its band gap.", "check_against_measurements": {"summary": "Against measurements on chalcogenide films and glasses, this method's mean error, and its root-mean-square error in a change, were: density 3% low and 4% (32 cases, and 1 with no value); Young's modulus 14% low and 20% (32 cases); index 7% high and 11% (18 cases); dielectric constant κ 4% high and 24% (8 cases, and 2 with no value); Tauc gap 22% low and 29% (27 cases). Over amorphous materials of all sorts, they were 1% high and 2% for 50 bond lengths, and 1% high and 13% for 53 coordination numbers. Between like materials the Tauc gap did no better than predicting no change. There were too few cases to judge dielectric constant κ. No formation energy or thermal conductivity was compared. The check didn't have our DFT code's relaxation, spectra and levels, so the errors with those are untested.", "properties": {"density": {"bar": "met", "least_change_taken_as_resolved": "10%"}, "Young's modulus": {"bar": "missed, with an error in a change of 20%, against a bar of 13% and 44% for predicting no change", "least_change_taken_as_resolved": "22%"}, "refractive index": {"bar": "missed, with an error in a change of 11%, against a bar of 3.5% and 22% for predicting no change", "least_change_taken_as_resolved": "13%"}, "mean bond length": {"bar": "missed, with an error in a change of 2.7% among films, against a bar of 2% and 22% for predicting no change", "least_change_taken_as_resolved": "4%"}, "mean coordination number": {"bar": "missed, with an error in a change of 13% (15% among films), against a bar of 10% and 69% for predicting no change", "least_change_taken_as_resolved": "17%"}}, "failed": {"Tauc gap, between like materials": "an error in a change of 29%, against a bar of 9% and 24% for predicting no change"}}, "atoms_in_the_cell": {"Ge": 26, "Sb": 30, "Se": 44}, "density_g_per_cm3": 5.108, "youngs_modulus_gpa": null, "mean_coordination": 2.92, "mean_bond_length_angstrom": 2.583, "formation_energy_ev_per_atom": -0.08, "refractive_index": 3.826, "tauc_gap_ev": 0.628, "bulk_modulus_gpa": null, "shear_modulus_gpa": null, "hse06_gap_between_levels_at_gamma_ev": 0.608, "failures": ["It gave no response to a field. As VASP had left it, its gap in r²SCAN is under 0.25 eV on the spectrum's finer mesh, which is too narrow for a finite field, and its response is left out."], "structure_from_the_learned_potential": {"cubic_cell_side_angstrom": 14.139, "positions_angstrom": {"Ge": [[9.667, 8.24, 5.208], [3.739, 8.941, 10.562], [13.661, 4.425, 8.723], [0.02, 0.131, 7.992], [10.713, 12.86, 0.609], [0.763, 3.587, 6.741], [6.146, 0.817, 2.186], [5.868, 2.453, 13.16], [6.254, 1.316, 10.947], [12.781, 6.597, 5.155], [13.133, 2.366, 3.242], [8.367, 6.48, 2.283], [5.895, 1.722, 7.717], [8.36, 4.442, 10.184], [0.229, 10.819, 9.453], [10.73, 9.575, 2.331], [6.286, 11.888, 7.899], [12.283, 10.365, 12.342], [5.277, 10.208, 6.288], [8.392, 1.408, 7.85], [8.481, 13.025, 7.789], [13.979, 12.484, 1.931], [2.563, 11.153, 10.35], [5.726, 2.353, 5.298], [0.402, 2.278, 11.43], [10.971, 13.562, 10.434]], "Sb": [[9.307, 2.827, 3.967], [9.925, 3.539, 6.824], [12.29, 6.49, 1.934], [13.835, 9.841, 1.752], [7.269, 13.142, 13.172], [13.614, 8.201, 9.952], [3.611, 3.644, 12.342], [11.518, 3.001, 9.505], [1.878, 12.659, 4.437], [1.758, 9.824, 3.755], [0.726, 4.322, 0.748], [5.217, 6.45, 8.468], [7.456, 12.727, 3.06], [4.923, 11.828, 4.14], [7.197, 7.378, 13.071], [1.555, 8.47, 6.986], [5.641, 7.552, 5.817], [4.179, 10.94, 13.845], [4.132, 13.375, 10.39], [13.173, 6.097, 13.316], [4.261, 9.674, 2.4], [10.87, 10.503, 7.453], [0.518, 9.26, 13.196], [12.057, 1.884, 12.146], [2.493, 6.968, 9.282], [12.332, 6.59, 7.945], [4.993, 4.52, 2.411], [2.924, 6.788, 5.029], [7.27, 3.136, 1.26], [10.86, 4.376, 13.173]], "Se": [[6.448, 4.549, 4.722], [10.203, 11.021, 13.321], [9.833, 12.356, 5.969], [9.149, 0.487, 0.173], [6.146, 11.708, 10.31], [3.127, 10.575, 7.302], [13.383, 12.821, 4.189], [9.496, 7.156, 0.119], [10.304, 5.987, 4.977], [6.028, 6.834, 1.288], [10.421, 5.469, 10.704], [2.028, 13.425, 1.942], [1.767, 11.592, 12.738], [9.513, 11.666, 9.524], [5.078, 0.193, 0.008], [14.057, 11.952, 7.351], [4.609, 13.731, 7.678], [11.519, 3.944, 2.02], [11.802, 0.532, 8.252], [5.968, 8.615, 9.711], [1.017, 4.447, 10.592], [6.714, 5.065, 11.838], [1.164, 1.264, 6.245], [12.841, 13.855, 0.324], [4.946, 2.902, 9.512], [3.93, 8.501, 12.932], [11.172, 1.07, 4.01], [7.689, 0.905, 5.017], [13.072, 12.267, 11.017], [11.257, 8.863, 10.845], [2.021, 1.719, 13.082], [8.296, 8.849, 3.356], [1.281, 0.54, 9.951], [3.032, 5.334, 0.084], [8.855, 8.809, 7.337], [7.911, 4.878, 7.884], [2.967, 4.45, 6.339], [0.684, 6.25, 2.498], [4.229, 1.568, 3.579], [10.575, 12.008, 2.772], [13.083, 4.004, 5.264], [7.2, 11.24, 0.802], [11.682, 9.436, 4.783], [8.595, 2.01, 10.397]]}}, "structure_relaxed_by_dft": {"cubic_cell_side_angstrom": 14.311, "positions_angstrom": {"Ge": [[10.023, 8.123, 5.172], [3.968, 9.169, 10.959], [13.519, 4.489, 8.685], [14.29, 0.162, 8.198], [10.981, 13.126, 0.487], [0.791, 3.652, 6.949], [6.137, 0.635, 1.981], [5.538, 3.167, 13.461], [6.19, 1.78, 11.484], [13.365, 6.874, 5.374], [13.318, 2.342, 3.466], [8.774, 6.475, 2.036], [5.98, 1.583, 7.623], [8.322, 4.369, 10.346], [0.415, 11.044, 9.691], [10.969, 9.838, 2.269], [6.455, 12.218, 7.628], [12.541, 10.472, 12.474], [5.451, 10.246, 6.427], [8.438, 1.244, 7.501], [8.754, 13.087, 7.621], [14.138, 12.742, 2.067], [2.642, 11.294, 10.883], [5.968, 2.41, 5.261], [14.2, 2.401, 11.526], [11.129, 13.626, 10.658]], "Sb": [[9.513, 3.086, 3.814], [10.02, 3.38, 7.057], [12.176, 6.502, 1.816], [13.918, 10.101, 1.865], [5.803, 13.675, 12.613], [14.024, 8.394, 10.046], [3.261, 3.974, 12.207], [11.521, 2.932, 9.61], [1.871, 12.629, 4.621], [1.526, 9.791, 3.966], [0.66, 4.511, 0.738], [5.68, 6.774, 8.902], [7.254, 12.498, 2.8], [4.873, 11.629, 4.19], [7.177, 7.487, 13.221], [1.943, 8.379, 7.45], [5.851, 7.6, 6.136], [4.448, 10.989, 0.384], [3.986, 13.527, 10.332], [13.028, 5.95, 13.432], [4.095, 9.311, 2.743], [11.054, 10.52, 7.488], [0.553, 9.445, 13.529], [11.707, 1.608, 12.553], [2.943, 6.967, 9.801], [12.541, 6.865, 8.056], [5.462, 4.199, 2.107], [3.182, 6.602, 5.503], [7.821, 2.677, 1.303], [10.743, 4.218, 13.337]], "Se": [[6.452, 4.642, 4.62], [10.543, 11.136, 13.497], [10.193, 12.377, 5.908], [9.463, 0.393, 13.986], [6.276, 12.291, 10.027], [3.287, 10.582, 7.441], [13.577, 13.114, 4.344], [9.57, 7.477, 14.16], [10.984, 5.952, 5.193], [6.32, 6.673, 1.345], [10.415, 5.346, 10.91], [2.137, 13.373, 2.134], [1.785, 11.697, 13.111], [9.639, 11.78, 9.45], [4.505, 0.772, 0.148], [0.068, 12.153, 7.582], [4.844, 13.873, 6.944], [11.753, 3.865, 2.086], [11.91, 0.447, 8.452], [6.228, 9.041, 10.053], [0.411, 4.657, 10.737], [6.61, 5.191, 11.887], [0.774, 1.321, 6.295], [13.163, 14.139, 0.376], [4.916, 2.569, 9.52], [4.173, 8.71, 13.33], [11.315, 1.288, 4.387], [7.957, 0.99, 4.985], [13.327, 12.434, 11.233], [11.628, 8.977, 10.874], [1.694, 2.136, 13.159], [8.519, 8.596, 3.402], [1.183, 0.845, 10.081], [2.684, 5.75, 14.029], [9.065, 8.815, 7.232], [8.116, 4.904, 8.034], [3.07, 4.544, 7.151], [0.405, 6.69, 2.269], [4.47, 1.504, 3.622], [10.664, 12.278, 2.641], [14.236, 4.474, 4.91], [7.069, 10.796, 0.868], [11.882, 9.553, 4.728], [8.442, 1.983, 10.698]]}}, "structure_as_vasp_had_left_it": {"cubic_cell_side_angstrom": 14.311, "positions_angstrom": {"Ge": [[10.014, 8.134, 5.176], [3.957, 9.148, 10.941], [13.546, 4.473, 8.71], [0.008, 0.172, 8.226], [10.947, 13.146, 0.484], [0.823, 3.65, 6.965], [6.154, 0.638, 1.961], [5.571, 3.121, 13.475], [6.191, 1.772, 11.458], [13.357, 6.864, 5.386], [13.327, 2.321, 3.465], [8.763, 6.487, 2.032], [5.982, 1.586, 7.621], [8.329, 4.378, 10.331], [0.413, 11.04, 9.692], [10.949, 9.832, 2.265], [6.47, 12.208, 7.61], [12.515, 10.478, 12.475], [5.452, 10.242, 6.405], [8.449, 1.262, 7.53], [8.765, 13.097, 7.628], [14.117, 12.752, 2.059], [2.642, 11.282, 10.875], [5.983, 2.397, 5.257], [14.193, 2.395, 11.577], [11.13, 13.623, 10.645]], "Sb": [[9.517, 3.063, 3.837], [10.047, 3.393, 7.029], [12.165, 6.511, 1.831], [13.901, 10.104, 1.869], [5.829, 13.652, 12.576], [14.02, 8.39, 10.06], [3.269, 3.971, 12.263], [11.53, 2.933, 9.633], [1.882, 12.659, 4.604], [1.526, 9.813, 3.966], [0.652, 4.505, 0.79], [5.644, 6.731, 8.872], [7.269, 12.495, 2.779], [4.874, 11.636, 4.169], [7.161, 7.492, 13.209], [1.914, 8.39, 7.41], [5.842, 7.591, 6.107], [4.434, 10.99, 0.353], [3.986, 13.514, 10.306], [13.047, 5.963, 13.448], [4.086, 9.31, 2.721], [11.069, 10.521, 7.488], [0.532, 9.435, 13.524], [11.678, 1.627, 12.555], [2.904, 6.96, 9.771], [12.544, 6.842, 8.077], [5.427, 4.233, 2.168], [3.164, 6.618, 5.448], [7.798, 2.725, 1.293], [10.738, 4.249, 13.359]], "Se": [[6.499, 4.633, 4.632], [10.502, 11.178, 13.458], [10.211, 12.392, 5.915], [9.414, 0.426, 14.014], [6.268, 12.242, 10.012], [3.289, 10.582, 7.428], [13.585, 13.144, 4.345], [9.563, 7.487, 14.154], [10.964, 5.955, 5.185], [6.308, 6.7, 1.345], [10.423, 5.352, 10.914], [2.123, 13.386, 2.105], [1.778, 11.686, 13.106], [9.649, 11.776, 9.456], [4.519, 0.739, 0.128], [0.079, 12.163, 7.587], [4.856, 13.869, 6.935], [11.762, 3.866, 2.096], [11.934, 0.461, 8.447], [6.218, 8.994, 10.036], [0.422, 4.644, 10.78], [6.625, 5.174, 11.898], [0.879, 1.312, 6.342], [13.136, 14.152, 0.364], [4.902, 2.57, 9.509], [4.155, 8.692, 13.315], [11.328, 1.26, 4.388], [7.963, 0.969, 4.984], [13.326, 12.434, 11.235], [11.613, 8.979, 10.868], [1.69, 2.138, 13.216], [8.511, 8.62, 3.404], [1.188, 0.835, 10.137], [2.721, 5.719, 14.124], [9.063, 8.826, 7.241], [8.128, 4.912, 8.014], [3.106, 4.549, 7.085], [0.396, 6.698, 2.309], [4.478, 1.525, 3.602], [10.664, 12.278, 2.64], [14.203, 4.448, 4.939], [7.061, 10.793, 0.842], [11.885, 9.552, 4.722], [8.439, 1.973, 10.65]]}}, "electronic_dielectric_constant": null, "notes_on_the_results": {"why_null": "Values of youngs_modulus_gpa, bulk_modulus_gpa and shear_modulus_gpa that aren't known to be sound are left out."}, "run_times": ["melt and quench on a learned NEP in LAMMPS, and an anneal on PET-MAD-S 1.6, 6 runs (100 atoms): 958 to 1,286 s each on 4 vCPUs (AMD EPYC).", "r²SCAN+rVV10 relaxation in our DFT code, 6 runs (100 atoms): 54 to 129 s each on 8 vCPUs (AMD EPYC).", "r²SCAN optical spectrum and HSE06 levels in our DFT code, 6 runs (100 atoms): 97 to 196 s each on 16 vCPUs (AMD EPYC, Intel Xeon)."]}